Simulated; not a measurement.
{"formula": "Sr2Ca2Zn3Si5", "space_group": "P-6m2", "property": "electric field gradients and quadrupole couplings", "method": {"name": "r²SCAN", "program": "dft", "known_error": "In our tests on 74 crystals, 83 quadrupole couplings of various elements lay typically 10% from the measured ones, and within 25% four times in five, though small ones can be far off."}, "notes": ["The gradients are for atoms at rest. Vzz is the tensor's principal value of largest size. A coupling is the size of eQVzz/h, for the isotope's tabulated quadrupole moment Q (Stone, IAEA, INDC(NDS)-0833, 2021). A site's number counts its element's sites in the structure's order."], "caution": "Some of these results are doubtful; see the notes after them.", "values": {"sites": {"Sr": {"Vzz_1e21_V_per_m2": -1.11, "asymmetry": 0.0, "isotope": "87Sr", "quadrupole_coupling_size_MHz": 8.15, "highest_NQR_line_MHz": 1.36}, "Ca": {"Vzz_1e21_V_per_m2": -0.19, "asymmetry": 0.0, "isotope": "43Ca", "quadrupole_coupling_size_MHz": 0.185, "highest_NQR_line_MHz": 0.04}, "Zn1": {"Vzz_1e21_V_per_m2": 12.3, "asymmetry": 0.0, "Vzz_axis": "along c", "isotope": "67Zn", "quadrupole_coupling_size_MHz": 36.2, "highest_NQR_line_MHz": 10.9}, "Zn2": {"Vzz_1e21_V_per_m2": 11.6, "asymmetry": 0.0, "Vzz_axis": "along c", "isotope": "67Zn", "quadrupole_coupling_size_MHz": 34.2, "highest_NQR_line_MHz": 10.3}, "Si1": {"Vzz_1e21_V_per_m2": -3.69, "asymmetry": 0.0}, "Si2": {"Vzz_1e21_V_per_m2": null}, "Si3": {"Vzz_1e21_V_per_m2": -3.44, "asymmetry": 0.0}, "Si4": {"Vzz_1e21_V_per_m2": 0.22, "asymmetry": 0.0}}}, "structure": {"cell": {"a": 4.187, "c": 17.548}, "sites": [["Sr", "2g", 0, 0, 0.3673], ["Ca", "2g", 0, 0, 0.1189], ["Zn", "1c", "1/3", "2/3", 0], ["Zn", "2i", "2/3", "1/3", 0.2375], ["Si", "1d", "1/3", "2/3", 0.5], ["Si", "1e", "2/3", "1/3", 0], ["Si", "1f", "2/3", "1/3", 0.5], ["Si", "2h", "1/3", "2/3", 0.2366]], "relaxed_in": "r²SCAN", "starting_structure": "a calculated one, made by putting other elements into a structure from the Materials Project or the Crystallography Open Database and relaxing it with the learned potential PET-OMat"}, "ground_state": {"method": "r²SCAN", "program": "dft", "energy_above_hull_meV_per_atom": 34, "magnetic_order": "none"}, "notes_on_the_results": {"notes": ["In 10²¹ V/m², Vzz comes out as −0.22 (asymmetry 0.00) at Si2. That isn't given as a value, since it changes much with the k-points.", "At Sr, Ca, Si1, Si3 and Si4, a coarser mesh of k-points may change the gradient by up to a quarter, or by 0.04 × 10²¹ V/m² where it is small."]}, "run_times": {"this_property": ["r²SCAN single point with electric field gradients (12 atoms, 900 k-points): 14 s on 16 vCPUs (AMD EPYC).", "r²SCAN single point with electric field gradients (12 atoms, 432 k-points): 24 s on 4 vCPUs (AMD EPYC).", "Together these used 5.3 vCPU-minutes."]}}